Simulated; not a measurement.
{"formula": "Pt3Ge0.25Al0.75", "space_group": "I4/mcm", "property": "random alloy", "of": {"alloy": "Pt3Ge1-xAlx", "x": 0.75}, "method": {"name": "r²SCAN on a special quasirandom cell of 64 atoms, at 0 K and without the entropy of mixing", "program": "The DFT code, and icet 4.0 for the arrangement", "known_error": "We have no test on such alloys, and in our tests on eight alloys of two metals, the mixing energy missed the measured or fitted one by 17 meV per atom on average, and by 48 in Cu–Au."}, "notes": ["Neither end member was found to have moments, and the cell was calculated without spin.", "The cell holds only 4 Ge atoms, so it is a rough stand-in for a random alloy.", "The distances are means over each shared site's 12 nearest atoms.", "The formation energy is relative to fcc Pt, fcc Al and diamond Ge."], "structure": {"cell": {"a": 5.495, "c": 7.882}, "sites": [["Pt", "4a", 0, 0, 0.25], ["Pt", "8h", 0.2073, 0.7073, 0], [{"Ge": 0.25, "Al": 0.75}, "4b", 0, 0.5, 0.25]], "relaxed_in": "r²SCAN", "starting_structure": "one between the relaxed Pt3Ge and Pt3Al, both begun in the structure of Pt3Ge, which is a calculated one from the Materials Project"}, "values": {"mixing_energy_meV_per_atom": -3.7, "interaction_parameter_eV_per_shared_site": -0.08, "formation_energy_eV_per_atom": -0.629, "density_g_per_cm3": 17.41, "volume_Å3_per_atom": 14.87, "volume_above_vegards_law_percent": -0.1, "mean_nearest_neighbour_distances_Å": {"Pt–Ge": 2.78, "Pt–Al": 2.76}}, "ground_state": {"method": "r²SCAN", "program": "dft", "energy_above_hull_meV_per_atom": 5}, "notes_on_the_results": {"notes": ["By a learned potential, Pt3Ge would distort in this structure and gain 15 meV per atom. Its energy and volume leave that out, while the alloy's cell was free to distort, so the mixing energy may be too low, and the departure from Vegard's law may be the distortion's.", "By a learned potential, Pt3Al would distort in this structure and gain 6 meV per atom. Its energy and volume leave that out, while the alloy's cell was free to distort, so the mixing energy may be too low, and the departure from Vegard's law may be the distortion's.", "Among measured and predicted phases the hull is of Pt3Al (P4/mbm), Pt2Ge (I4/mmm) and Pt8Al (I4/mmm), and lies 9 meV per atom below the end members in this structure, from which the mixing energy is taken.", "The mixing energy takes the end members on the cell's own k-points, and would be −3.8 meV per atom with them on their usual meshes. In our tests on small cells of metals, the k-points left errors of up to 4 meV per atom in the mixing energy.", "The structure is the supercell's average, in Pt3Ge's symmetry, and the atoms lie up to 0.18 Å from its sites. A learned potential took the relaxation's first steps, and DFT finished it."]}, "run_times": {"this_property": ["r²SCAN single point, 5 runs (8 atoms): from 8 s (75 k-points, spin-polarised) to 15 s (9×9×9 k-mesh) on 4 vCPUs (AMD EPYC), summing to 57 s.", "r²SCAN relaxation (8 atoms, 7×7×7 k-mesh, 7 steps): 16 s on 4 vCPUs (AMD EPYC).", "r²SCAN single point with band energies, 3 runs (8 atoms, 7×7×7 k-mesh): from 9 s (bands at 13 k-points) to 21 s (bands at 163 k-points) on 4 vCPUs (AMD EPYC), summing to 40 s.", "r²SCAN single point with band energies (8 atoms, 7×7×7 k-mesh, bands at 572 k-points): 16 s on 16 vCPUs (AMD EPYC).", "r²SCAN single point with density of states (8 atoms, 6×6×6 k-mesh, 12×12×12 k-mesh for the density of states): 14 s on 4 vCPUs (AMD EPYC).", "r²SCAN+SOC single point with density of states (8 atoms, 6×6×6 k-mesh, 12×12×12 k-mesh for the density of states): 13 s on 16 vCPUs (AMD EPYC).", "r²SCAN+SOC single point with band energies (8 atoms, 6×6×6 k-mesh, bands at 10 k-points): 10 s on 16 vCPUs (AMD EPYC).", "The learned potential PET-MAD, first guess at the structure, which DFT may not use (8 atoms): 13 s on 4 vCPUs (AMD EPYC).", "r²SCAN single point, 8 runs (8 atoms): from 9 s (75 k-points, spin-polarised) to 25 s (7×7×7 k-mesh, spin-polarised, light settings) on 4 vCPUs, summing to 2.4 min.", "r²SCAN single point (64 atoms, 5×5×5 k-mesh): 4.7 min on 16 vCPUs (Intel Xeon).", "r²SCAN relaxation, 2 runs (8 atoms, 6 steps): 16 s (7×7×7 k-mesh) and 28 s (5×5×5 k-mesh) on 4 vCPUs (Intel Xeon).", "r²SCAN relaxation (64 atoms, 48 k-points, 5 steps): 4.7 min on 16 vCPUs (Intel Xeon).", "r²SCAN single point with band energies (8 atoms, 7×7×7 k-mesh, bands at 163 k-points): 30 s on 4 vCPUs (Intel Xeon).", "The learned potential PET-MAD, relaxations of the shaken end members, with the choice of their supercell (64 atoms): 1.9 min on 4 vCPUs (AMD EPYC).", "icet and the learned potential PET-MAD, search for a special quasirandom structure, and its relaxation to start DFT from (64 atoms): 65 s on 4 vCPUs (AMD EPYC).", "Together these used 3.3 vCPU-hours.", "Of these, the runs added for a random alloy's supercell (methods run: r²SCAN, a learned potential) used 3.2 vCPU-hours.", "A calculation may also rest on runs that weren't added for it.", "Its runs, timed or not, include those on its pure end members."]}}